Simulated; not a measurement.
{"fragment": "CHC", "formula": "C2H", "covered_by": "I*, 6 in the cell, or 5.9 a nm²", "face": "Ru(0001)", "about": "Part of a network of reactions for the thermal atomic layer deposition of Ru on itself. The slab was cut from the crystal at rev-vdW-DF2's lattice (a = 2.711, c = 4.276 Å), and is 6.4 Å thick, with its lowest 50% of atoms held. In rev-vdW-DF2's tests of this slab with Cl, CO and an adatom, a finer k-mesh than the energies' moved an energy of adsorption by up to 0.01 eV (0.5%), a wider cell (where the site was the same) by 0.01 eV (0.6%), and more held layers by 0.07 eV (3.3%), where the percentages are of those energies' mean size.", "method": "Plane-wave PAW DFT in our DFT code. rev-vdW-DF2 made the structures and vibrations, from starts that learned potentials proposed, and r²SCAN+rVV10, optB88-vdW and RPBE are single points on those structures. optB88-vdW is close kin to rev-vdW-DF2, so their agreement shows little. RPBE has no dispersion, so it binds large fragments too weakly, to the slab and to each other. A star marks what is adsorbed. Energies are electronic, with no zero-point energy unless they say so. PET-MAD ran with D3 dispersion. The slab is Ru64, with its lowest 32 atoms held, in a cell of 1.02 nm² by 22.5 Å, with a dipole correction. Its k-mesh is 2×2 shifted for structures and 3×3 shifted for energies, which are extrapolated from a Gaussian smearing of 0.2 eV. Each energy had a search for lower electronic states. rev-vdW-DF2's also tested for a magnet, and the other methods have spin only where it found one. In a bond or a structure the slab's atoms are marked (s) and the layer's (l), and z is from the slab's highest atom under the layer alone. Atoms count as bonded within 1.22 times the sum of their covalent radii plus 0.1 Å, and hollows of different stacking aren't told apart. Wavenumbers are with the slab held still, so by the reduced mass the stretch of a bond to one of its atoms is too low, by up to about half where that atom is much the lighter. The layer is held still too, so the stretch of a heavy atom's bond to one of its light atoms can be several times too low. The layer's copies are spectators, and whatever the equation names is added to them. Every structure has that same count, which stay whole on the slab but are arranged anew, and its energy is taken against the layer alone, as its own search arranged it, which needn't be the lowest way. What is added can squeeze the spectators into the rest of a small cell, which can cost more than on a wide face at this coverage. Only a metal atom that is added, bare or in a complex, may bond to spectators, and not if one of its ligands is their like. Any other bond to one counts as another species, and so as another step. Whether such a layer would form, or last at a process's temperature, isn't tested here.", "the_layer_alone_in_rev-vdW-DF2": {"copies_by_their_bonds": {"I to 3 Ru": 6}}, "known_errors": ["Against 9 binding energies of H, O and small molecules on Ru, Rh and Ir, derived from measurements, the mean absolute error was 0.33 eV (29% of the mean size) in rev-vdW-DF2, 0.49 (43%) in r²SCAN+rVV10, 0.33 (29%) in optB88-vdW and 0.29 (25%) in RPBE. In rev-vdW-DF2, all of them were too strong. RPBE's error is mostly that of NH₃ and two alkanes, which it binds too weakly or not at all. In rev-vdW-DF2, 7 differences between them of over 0.2 eV (0.61 on average) were 25% off, and 100% had the right sign. So rev-vdW-DF2 missed our pass mark (0.2 eV and 25%, with differences under 50% off and 85% right in sign). Trends between faces are barely tested. No measured case had a halogen, a precursor or a large ligand, or was on Mo or a compound.", "That check is of clean faces. Among spectators only two values were checked, water's binding among O on Ru and CO's barrier to burning among O on Rh (with 0.44 of a layer, against the measured 0.5), and the mean absolute error was 0.18 eV (20% of the mean size) in rev-vdW-DF2, 0.33 (37%) in r²SCAN+rVV10, 0.18 (21%) in optB88-vdW and 0.27 (30%) in RPBE. These are too few for a pass.", "A lower arrangement may exist. A fragment that is no step's reactant has seldom had such a start.", "Of 161 random states and tops on covered faces, a search twice as long from another seed found one lower by over 0.1 eV for 29 (18%), by 1.12 eV at most, and only a higher one for 25. It found one for 1 of the 2 that had none.", "In 14 random cases with no spin in the narrower cells, VASP's r²SCAN+rVV10 gave the saddles' heights over their two ends within 0.008 eV of this program's on average (1.0% of their mean size), and 0.04 eV at worst."], "search": "The learned potential PET-MAD relaxed 56 starts, and then 32 changes to the lowest. Some were set aside, as it bonded to a spectator (4 starts). Another learned potential relaxed the lowest again. DFT relaxed 5 of the proposed structures.", "reaction": "2 CH4(g) → CHC* + 3.5 H2(g)", "its_energy_eV": {"covered": {"rev-vdW-DF2": 3.02, "r²SCAN+rVV10": 3.27, "optB88-vdW": 3.08, "RPBE": 3.89, "range": "0.87 eV, 26% of their mean size (0.25 eV without RPBE)", "signs": "agree"}, "clean": {"rev-vdW-DF2": 1.84, "r²SCAN+rVV10": 1.99, "optB88-vdW": 1.96, "RPBE": 2.58}}, "rise_from_the_clean_face_eV": {"rev-vdW-DF2": 1.18, "r²SCAN+rVV10": 1.28, "optB88-vdW": 1.12, "RPBE": 1.31, "range": "0.19 eV, 16% of their mean size (0.16 eV without RPBE)", "signs": "agree"}, "in_rev-vdW-DF2": {"bonded": "C to 3 Ru (×2)", "bonded_on_the_clean_face": "C to 3 Ru (×2)", "bonds_to_the_slab_Å": {"C1–Ru(s)": [1.98, 1.99, 2.05], "C2–Ru(s)": [2.12, 2.28, 2.43]}, "own_bonds_Å": {"C1–C2": 1.39, "C2–H3": 1.09}, "bader_charge_e": -0.72, "bader_charges_e": {"C1": -0.49, "C2": -0.31, "H3": 0.09}, "work_function_eV": {"the_layer_alone": 4.43, "with_it": 4.56}, "wavenumbers_cm-1": "180 303 450 471 544 697 933 1273 3044", "to_the_nearest_spectators_Å": ["C1–I(l) 3.36", "C2–I(l) 3.51", "C2–I(l) 3.60"], "structure_Å": "C1 0.00 0.00 1.18; C2 -0.28 -1.28 1.63; H3 -0.39 -1.63 2.66; Ru(s) -1.45 -0.75 -0.06; Ru(s) 1.42 -0.73 -0.02; Ru(s) -0.04 1.70 0.17; Ru(s) -0.04 -2.97 0.12; I(l) -1.15 2.93 2.36; I(l) 0.11 -4.72 2.24; I(l) 3.21 -1.84 2.29"}, "run_times": ["a search for a fragment's layers with the learned potential PET-MAD (74 atoms): 681 s on 16 vCPUs (AMD EPYC).", "anneals by molecular dynamics, and relaxations with a learned potential, and not DFT (70 atoms): 118 s on one shared H100.", "relaxations with a learned potential, and not DFT, 2 runs (70 to 73 atoms): 1 to 2 s each on one shared H100.", "rev-vdW-DF2 relaxation of a slab in our DFT code, 10 runs (70 to 73 atoms): 32 to 315 s each on 16 vCPUs (AMD EPYC, Intel Xeon).", "rev-vdW-DF2 single point on a slab in our DFT code, with a search for lower electronic states, 3 runs (70 to 73 atoms): 19 to 490 s each on 16 vCPUs (AMD EPYC).", "a search for a fragment's poses with the learned potential PET-MAD (67 atoms): 72 s on 16 vCPUs (AMD EPYC).", "a search for a fragment's poses among spectators with the learned potential PET-MAD (73 atoms): 160 s on 16 vCPUs (AMD EPYC).", "r²SCAN+rVV10 single point on a slab in our DFT code, with a search for lower electronic states, 2 runs (70 to 73 atoms): 115 to 200 s each on 16 vCPUs (AMD EPYC).", "optB88-vdW single point on a slab in our DFT code, with a search for lower electronic states, 2 runs (70 to 73 atoms): 55 to 79 s each on 16 vCPUs (AMD EPYC, Intel Xeon).", "RPBE single point on a slab in our DFT code, with a search for lower electronic states, 2 runs (70 to 73 atoms): 43 to 60 s each on 16 vCPUs (AMD EPYC, Intel Xeon).", "rev-vdW-DF2 force constants of an adsorbate by finite differences in our DFT code (73 atoms): 252 s on 16 vCPUs (AMD EPYC)."]}